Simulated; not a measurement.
{"formula": "Tl2Ge2O7", "space_group": "Fd-3m", "property": "spin–orbit splittings at the band edges", "method": {"name": "r²SCAN with spin–orbit coupling", "program": "dft", "known_error": "In our tests on 11 semiconductors with no atom heavier than tellurium, r²SCAN's split-off energies were typically 5% under the measured ones (in Carrier and Wei, arXiv:cond-mat/0403409), while its gaps are usually too narrow, and its spin splittings have had only one test against measurement (Sakano et al., arXiv:1205.3005)."}, "notes": ["The bands, and so the gap, were made self-consistent with spin–orbit coupling, with no atom moved.", "The crystal has an inversion, which with time reversal keeps every level twofold, so no band's spins are split."], "caution": "The crystal's structure or ground state is in some doubt; see the notes after the results.", "structure": {"origin_choice": 2, "cell": {"a": 9.916}, "sites": [["Tl", "16c", 0, 0, 0], ["Ge", "16d", 0.5, 0.5, 0.5], ["O", "8a", 0.125, 0.125, 0.125], ["O", "48f", 0.4258, 0.125, 0.125]], "relaxed_in": "r²SCAN", "starting_structure": "a calculated one from the Materials Project"}, "values": {"r²SCAN_gap_without_the_coupling_eV": 0.36, "r²SCAN_gap_with_the_coupling_eV": 0.38, "valence_top_at": "X", "conduction_bottom_at": "Γ", "valence_spin_splitting_meV": 0, "valence_spin_splitting_coefficient_α_eV_Å": 0, "conduction_spin_splitting_meV": 0, "conduction_spin_splitting_coefficient_α_eV_Å": 0}, "ground_state": {"method": "r²SCAN", "program": "dft", "energy_above_hull_meV_per_atom": 0, "magnetic_order": "none"}, "notes_on_the_results": {"notes": ["Without the coupling, neither edge is a threefold level that lies clear of the other bands, so no split-off energy is given.", "The remaining notes are on the crystal's structure and ground state.", "Learned potentials relaxed some other structures of this formula and put them higher, and DFT didn't calculate them, so one may still be lower.", "In r²SCAN, a gap as narrow as this crystal's is often half the real one, or less."]}, "run_times": {"this_property": ["r²SCAN+SOC single point with band energies (22 atoms, 4×4×4 k-mesh, with a search for the band edges over many further k-points): 19 s on 16 vCPUs (Intel Xeon)."]}}